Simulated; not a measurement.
{"formula": "Cu2InGaTe4", "space_group": "I-42m", "property": "surface energy and band edges", "of": {"face": "(1 1 0)", "terminations": ["InGaTe2, with Te at 2.05 Å beneath it as cut", "Te, with 2 Cu at 0.11 Å beneath it as cut"]}, "method": {"name": "r²SCAN+rVV10 on a slab", "program": "dft"}, "notes": ["The cut breaks 3.8 Cu–Te (2.56 Å), 1.9 Ga–Te (2.64 Å) and 1.9 In–Te (2.81 Å) bonds per nm², for the two new faces together.", "The slab's two sides differ, so its energy and stress are their means, and any pair of numbers is in the order of the terminations.", "The slab is bare and stoichiometric. A learned potential (PET-OMat) chose its cut.", "The values leave out spin–orbit coupling.", "The remaining notes are on the crystal's structure and ground state.", "The ground state's two gaps alone don't show whether spin–orbit coupling has inverted the bands.", "r²SCAN+rVV10 puts Cu's and Ag's filled d levels too high, so such a compound's gap is typically 0.6 to 1.1 eV too narrow, and can close.", "With spin–orbit coupling a gap in r²SCAN+rVV10 is usually too narrow, unless the bands are inverted, so it needn't be nearer the real one than the gap without."], "caution": "Some of these results are doubtful; see the notes after them.", "structure": {"cell": {"a": 6.108, "c": 12.145}, "sites": [["Cu", "4d", 0, 0.5, 0.25], ["In", "2a", 0, 0, 0], ["Ga", "2b", 0, 0, 0.5], ["Te", "8i", 0.2376, 0.2376, 0.3631]], "relaxed_in": "r²SCAN+rVV10", "starting_structure": "a calculated one from the Alexandria database", "slab": {"atoms": 40, "thickness_A": 21.6, "surface_cell": {"a": 7.45, "b": 7.45, "gamma": 109.2}}}, "values": {"mean_surface_energy_J_per_m2": null, "ionisation_energy_eV": null, "electron_affinity_eV": null}, "ground_state": {"method": "r²SCAN+rVV10", "program": "dft", "energy_above_hull_meV_per_atom": 4, "magnetic_order": "none"}, "notes_on_the_results": {"notes": ["As cut, the slab has an electric field inside, from a polar cut or from charge that passes between its sides, and it wasn't relaxed. Another termination of this face needn't have one. Such a field tilts a slab's levels, and makes its energy depend on its thickness. So its figures are unreliable, and none is given as a value."], "on_the_method": {"known_error": "None applies, since it gives no value."}}, "run_times": {"this_property": ["The learned potential PET-OMat, first guess at the structure, which DFT may not use (8 atoms): 10 s on 4 vCPUs (AMD EPYC).", "The learned potential PET-OMat, screening and relaxations of candidate slabs, 3 runs (at most 128 atoms): from 52 s (1 face) to 5.2 min (13 faces) on 16 vCPUs (AMD EPYC), summing to 7.1 min.", "r²SCAN+rVV10 relaxation in a fixed cell, 11 runs (cell with vacuum): from 25 s (24 atoms, 12 k-points, 6 steps) to 11 min (80 atoms, 15 k-points, 10 steps) on 16 vCPUs, summing to 41 min.", "r²SCAN+rVV10 single point, 22 runs: from 21 s (24 atoms, 12 k-points, cell with vacuum) to 15 min (80 atoms, 32 k-points, cell with vacuum) on 16 vCPUs, summing to 74 min.", "r²SCAN+rVV10 single point, 4 runs: from 19 s (8 atoms, 128 k-points) to 44 s (24 atoms, 9 k-points, cell with vacuum) on 4 vCPUs (Intel Xeon), summing to 2.2 min.", "r²SCAN+rVV10 single point with band energies (32 atoms, 25 k-points, bands at 16 k-points, cell with vacuum): 87 s on 16 vCPUs (Intel Xeon).", "r²SCAN+rVV10 single point with band energies (8 atoms, 75 k-points, bands at 1 k-point): 14 s on 4 vCPUs (Intel Xeon).", "HSE06 single point with band energies, 2 runs (8 atoms, 75 k-points): 39 s (bands at 2 k-points) and 45 s (bands at 3 k-points) on 16 vCPUs (AMD EPYC).", "HSE06 single point (8 atoms, 75 k-points): 42 s on 16 vCPUs (AMD EPYC).", "HSE06 single point, 4 runs (cell with vacuum): from 40 s (24 atoms, 9 k-points) to 27 min (48 atoms, 6 k-points) on 16 vCPUs, summing to 41 min.", "Together these used 45 vCPU-hours.", "These runs were for 5 cuts of its faces together."]}}